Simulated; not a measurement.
{"reaction": "BCl2Br → BClBr + Cl", "what": "Loss of Cl from bromodichloroborane as a radical, in the gas", "about": "Each species is calculated as one uncharged molecule in vacuum, in its lowest form found, whatever its form in a real solid, liquid or vapour. Molecules are chosen to fill series, and some have never been made.", "series": ["Loss of Cl from MCl2Br as a radical, in the gas", "Loss of X from BBrX2 as a radical, in the gas", "Loss of Cl from BCl2Z as a radical, in the gas"], "method": {"program": "The DFT code, in Gaussian basis sets, with all electrons and scalar relativity (X2C).", "structures": "Shapes, conformers and spins were searched with the learned potential OrbMol-v2. The lowest few of each spin were then relaxed in PBE0-D3(BJ), which also gave the harmonic vibrations. That used x2c-TZVPPall on C and H, and the energies' basis on other atoms.", "energies": "Single points on those structures, each with a search for lower electronic states, in x2c-TZVPPall (quadruple zeta from K on) with added diffuse functions, and with no counterpoise correction. Open shells are unrestricted, and so is a singlet where that lowers it. Each species has the spin that is lowest in ωB97M-V, which is the main method. ωB97M(2) is a double hybrid.", "CCSD(T)": "On restricted Hartree–Fock orbitals, in x2c-TZVPPall, plus MP2's change on going to x2c-QZVPPall with added diffuse functions. Hf to Hg instead have cc-pwCVTZ-PP and cc-pwCVQZ-PP, with core potentials. The valence is correlated, with any shells just under it, and the rest is frozen. It isn't extrapolated to a complete basis.", "thermal_terms": "An ideal gas at 1 bar, of rigid rotors with PBE0-D3(BJ)'s unscaled harmonic vibrations. The entropy of modes under about 100 cm⁻¹ is damped by Grimme's formula. Only one conformer counts, so entropies and free energies of floppy molecules are rough. All the methods share these terms, and the spin–orbit shift.", "charges_and_bond_orders": "Intrinsic charges and spin populations come from the DFT code's own form of intrinsic atomic orbitals, and bond orders are Wiberg–Mayer indices in similar orbitals.", "spin_orbit_coupling": "Only degenerate radicals' first-order lowering is counted, from their PBE0 orbitals, or for a free atom from the DFT code's built-in PBE atom."}, "check_against_measurements": "This reaction counts as unchecked, as the check had too few cases like it. On 36 measured main-group bond enthalpies (nearly all to H, halogens or alkyls, and none of them to Ga or In), ωB97M-V is off by a mean of 10 kJ/mol (3.1%), and passes the marks that were set beforehand.", "check_of_the_search": "Of 139 random reactions that were searched again, with 2.5 times the effort and other random starts, 0 of 263 species and 2 of 32 saddles came out over 4 kJ/mol lower. The largest fall in a barrier was 41 kJ/mol (13%). The reaction enthalpies moved by a mean of 0.1 kJ/mol (0.04%). That leaves out 1 whose repeat hadn't ended.", "products_less_reactants": {"enthalpy_at_298_K_kJ_per_mol": {"ωB97M-V": 501.1, "PBE0-D3(BJ)": 486.0, "r²SCAN-D4": 478.4, "ωB97M(2)": 495.3, "CCSD(T)": 485.2}, "agreement": "The 5 values agree on its sign. They span 23 kJ/mol, or 5% of ωB97M-V's.", "its_parts_kJ_per_mol": {"ωB97M-V electronic energy": 509.3, "spin–orbit shift": -3.7, "PBE0-D3(BJ) zero-point energy": -8.0, "heating to 298 K": 3.5}, "PBE0-D3(BJ)_entropy_at_298_K_J_per_mol_K": 142, "ωB97M-V_Gibbs_energy_at_1_bar_kJ_per_mol": {"298 K": 459, "500 K": 430, "700 K": 401}, "D3(BJ)_dispersion's_part_of_PBE0's_value_kJ_per_mol": 5.3}, "the_broken_bond_in_PBE0-D3(BJ)": {"ligand": "Cl", "distances_Å": {"B–Cl": 1.735}, "bond_order": 1.22, "relaxed_force_constant_N_per_m": 364, "ligand's_intrinsic_charge_e": -0.04, "ligand's_Bader_charge_e": -0.69, "electronic_energy_to_part_the_unrelaxed_fragments_kJ_per_mol": 496, "their_relaxation_afterwards_kJ_per_mol": {"the rest": -3, "the ligand": 0}}, "ceilings_on_the_rate": {"method": "A rough ceiling, as no path was searched: the equilibrium constant, times the rate at which the two products would rejoin if every collision of hard spheres 5 Å across did so, and at most kT/h. A barrier to rejoining, a change of spin or the need to line up makes the real rate lower, perhaps by powers of ten. It's the forward rate alone, in the high-pressure limit, so a small molecule at a reactor's pressure can be far slower, and a surface far faster. The rates aren't checked against measurements, and an error of 10 kJ/mol changes one 8-fold at 300 °C. The methods share their entropies, whose error can be tenfold too, and isn't in the spread.", "200 °C": {"log10_of_the_rate_per_s": {"ωB97M-V": -38.0, "PBE0-D3(BJ)": -36.3, "r²SCAN-D4": -35.5, "ωB97M(2)": -37.4, "CCSD(T)": -36.2}, "spread_across_methods_in_powers_of_ten": 2.5, "in_ωB97M-V": {"set_by": "the products' parting", "ΔH_kJ_per_mol": 502, "log10_of_the_prefactor_of_exp(−ΔH/RT)_per_s": 17.4}}, "300 °C": {"log10_of_the_rate_per_s": {"ωB97M-V": -28.4, "PBE0-D3(BJ)": -27.0, "r²SCAN-D4": -26.3, "ωB97M(2)": -27.9, "CCSD(T)": -26.9}, "spread_across_methods_in_powers_of_ten": 2.1, "in_ωB97M-V": {"set_by": "the products' parting", "ΔH_kJ_per_mol": 502, "log10_of_the_prefactor_of_exp(−ΔH/RT)_per_s": 17.3}}, "400 °C": {"log10_of_the_rate_per_s": {"ωB97M-V": -21.6, "PBE0-D3(BJ)": -20.4, "r²SCAN-D4": -19.9, "ωB97M(2)": -21.2, "CCSD(T)": -20.4}, "spread_across_methods_in_powers_of_ten": 1.8, "in_ωB97M-V": {"set_by": "the products' parting", "ΔH_kJ_per_mol": 502, "log10_of_the_prefactor_of_exp(−ΔH/RT)_per_s": 17.3}}}, "species": [{"species": "BCl2Br", "name": "bromodichloroborane", "formula": "BBrCl2", "spin": "singlet", "starts_relaxed": {"by the learned potential": 16, "by DFT, until clearly higher": 3}, "in_PBE0-D3(BJ)": {"bonds_to_the_centre": [{"ligand": "Cl", "count": 2, "distances_Å": {"B–Cl": 1.735}, "bond_order": 1.22, "relaxed_force_constant_N_per_m": 364, "ligand's_intrinsic_charge_e": -0.04}, {"ligand": "Br", "count": 1, "distances_Å": {"B–Br": 1.898}, "bond_order": 1.22, "relaxed_force_constant_N_per_m": 291, "ligand's_intrinsic_charge_e": 0.0}], "angles_degrees": {"Br–B–Cl": [120], "Cl–B–Cl": [120]}, "centre's_charge_e": {"intrinsic": 0.08, "Bader": 1.94}, "dipole_moment_D": 0.03, "highest_filled_level_eV": -8.65, "orbital_gap_eV": 6.77, "zero_point_energy_kJ_per_mol": 18.8, "entropy_at_298_K_J_per_mol_K": 310, "strongest_harmonic_infrared_bands_[cm⁻¹,km/mol]": [[413, 1], [432, 2], [893, 338], [973, 320]], "atoms_Å": "B 0.000 0.000 0.000; Cl 0.498 -1.165 -1.185; Cl 0.045 1.694 -0.370; Br -0.596 -0.582 1.706"}}, {"species": "BClBr", "name": "bromochloroboron", "formula": "BBrCl", "spin": "doublet", "⟨S²⟩_in_ωB97M-V": 0.753, "starts_relaxed": {"by the learned potential": 8, "by DFT, until clearly higher": 3}, "in_PBE0-D3(BJ)": {"bonds_to_the_centre": [{"ligand": "Cl", "count": 1, "distances_Å": {"B–Cl": 1.715}, "bond_order": 1.37, "relaxed_force_constant_N_per_m": 378, "ligand's_intrinsic_charge_e": 0.0}, {"ligand": "Br", "count": 1, "distances_Å": {"B–Br": 1.88}, "bond_order": 1.37, "relaxed_force_constant_N_per_m": 293, "ligand's_intrinsic_charge_e": 0.04}], "angles_degrees": {"Br–B–Cl": [126]}, "centre's_charge_e": {"intrinsic": -0.04, "Bader": 1.3}, "centre's_intrinsic_spin_population": 0.87, "dipole_moment_D": 0.34, "highest_filled_level_eV": -6.37, "orbital_gap_eV": 4.23, "zero_point_energy_kJ_per_mol": 10.8, "entropy_at_298_K_J_per_mol_K": 288, "strongest_harmonic_infrared_bands_[cm⁻¹,km/mol]": [[616, 22], [954, 364]], "atoms_Å": "B 0.000 0.000 0.000; Cl 0.706 0.389 -1.514; Br 0.697 -1.207 1.262"}}, {"species": "Cl", "name": "chlorine atom", "formula": "Cl", "smiles": "[Cl]", "spin": "doublet", "⟨S²⟩_in_ωB97M-V": 0.752}], "run_times": ["search over shapes, conformers and spins, with the learned potential OrbMol-v2, 2 runs (3 to 4 atoms): 12 to 17 s each on 4 vCPUs (AMD EPYC).", "PBE0-D3(BJ) relaxations and vibrations, in the DFT code, 3 runs (1 to 4 atoms): 5 to 131 s each on 4 vCPUs (AMD EPYC, Intel Xeon).", "single points in four functionals, with PBE0's charges and bond orders, in the DFT code, 3 runs (1 to 4 atoms): 7 to 39 s each on 4 vCPUs (AMD EPYC, Intel Xeon).", "CCSD(T) in a triple-zeta basis, and MP2 in a quadruple-zeta one, in the DFT code (4 atoms): 19 s on 8 vCPUs (AMD EPYC).", "CCSD(T) in a triple-zeta basis, and MP2 in a quadruple-zeta one, in the DFT code, 2 runs (1 to 3 atoms): 4 to 17 s each on 4 vCPUs (AMD EPYC).", "PBE0-D3(BJ) single points of the two unrelaxed fragments, in the DFT code (3 atoms): 6 s on 4 vCPUs (AMD EPYC)."]}